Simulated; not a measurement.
{"formula": "Zn2In2Se5", "space_group": "R3m", "property": "band gap", "method": {"name": "HSE06, without phonons or spin–orbit coupling, but for the values that name the coupling", "program": "dft", "known_error": "In our tests on 27 semiconductors to which it gave under 1 eV, HSE06 missed the measured gap by 0.2 eV on average."}, "notes": ["The change that spin–orbit coupling makes to the gap is from HSE06 made self-consistent with it.", "In our tests on 16 gaps under 4 eV, HSE06 with the coupling was 0.2 eV narrower than measured on average, and it can be 1 eV narrower in an ionic crystal.", "Coordinates of k are in the reciprocal axes of the conventional cell."], "values": {"band_gap_eV": 0.54, "gap_type": "direct", "valence_top_at": "Γ", "conduction_bottom_at": "Γ", "least_direct_gap_eV": 0.54, "band_gap_with_spin_orbit_eV": 0.41, "least_direct_gap_with_spin_orbit_eV": 0.41}, "structure": {"cell": {"a": 4.03, "c": 48.187}, "sites": [["Zn", "3a", 0, 0, 0], ["Zn", "3a", 0, 0, 0.1702], ["In", "3a", 0, 0, 0.406], ["In", "3a", 0, 0, 0.5856], ["Se", "3a", 0, 0, 0.0967], ["Se", "3a", 0, 0, 0.2236], ["Se", "3a", 0, 0, 0.3519], ["Se", "3a", 0, 0, 0.4888], ["Se", "3a", 0, 0, 0.9512]], "relaxed_in": "r²SCAN+rVV10", "starting_structure": "a calculated one from the Alexandria database"}, "ground_state": {"method": "r²SCAN+rVV10", "program": "dft", "energy_above_hull_meV_per_atom": 72, "band_gap_eV": 0.15, "magnetic_order": "none"}, "notes_on_the_results": {"notes": ["The valence bands are as high at the zone-boundary point k = (0, 0, 1.5), to within 0.01 eV."]}, "run_times": {"this_property": ["HSE06 single point with band energies, 2 runs (9 atoms, 100 k-points): 28 s (bands at 1 k-point) and 55 s (bands at 3 k-points) on 16 vCPUs (AMD EPYC).", "r²SCAN+SOC single point with band energies (9 atoms, 64 k-points, with a search for the band edges over many further k-points): 15 s on 16 vCPUs (AMD EPYC).", "HSE06+SOC single point with band energies, 2 runs (9 atoms, 100 k-points): 2.7 min (bands at 1 k-point) and 4.2 min (bands at 3 k-points) on 32 vCPUs (AMD EPYC).", "r²SCAN single point, 2 runs (9 atoms): 7 s (49 k-points) and 14 s (196 k-points) on 4 vCPUs (AMD EPYC).", "r²SCAN single point with band energies, 2 runs (9 atoms, 121 k-points): 11 s (bands at 13 k-points) and 28 s (bands at 88 k-points) on 4 vCPUs (AMD EPYC).", "Together these used 4.2 vCPU-hours."]}}